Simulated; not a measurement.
{"formula": "BaSc2(SeO3)4", "space_group": "P-1", "property": "band gap", "method": {"name": "HSE06, without phonons or spin–orbit coupling, but for the values that name the coupling", "program": "dft"}, "notes": ["Coordinates of k are in the reciprocal axes of the conventional cell."], "structure": {"cell": {"a": 5.376, "b": 7.077, "c": 7.972, "alpha": 85.61, "beta": 89.51, "gamma": 85.04}, "sites": [["Ba", "1a", 0, 0, 0], ["Sc", "1b", 0, 0, 0.5], ["Sc", "1e", 0.5, 0.5, 0], ["Se", "2i", 0.0061, 0.548, 0.7353], ["Se", "2i", 0.4771, 0.1991, 0.6866], ["O", "2i", 0.0241, 0.7116, 0.5719], ["O", "2i", 0.1602, 0.6424, 0.8937], ["O", "2i", 0.2459, 0.9364, 0.2999], ["O", "2i", 0.2745, 0.0301, 0.6781], ["O", "2i", 0.2974, 0.4142, 0.2093], ["O", "2i", 0.4374, 0.2412, 0.8946]], "relaxed_in": "r²SCAN", "starting_structure": "a calculated one from the Open Quantum Materials Database"}, "values": {"band_gap_eV": 5.64, "gap_type": "direct", "valence_top_at": "zone-boundary point k = (0.5, 0.5, 0)", "conduction_bottom_at": "zone-boundary point k = (0.5, 0.5, 0)", "least_direct_gap_eV": 5.64, "band_gap_with_spin_orbit_eV": 5.63}, "ground_state": {"method": "r²SCAN", "program": "dft", "energy_above_hull_meV_per_atom": 0, "band_gap_eV": 4.53, "magnetic_order": "none"}, "notes_on_the_results": {"notes": ["The conduction bands are as low at a point near k = (−0.19, 0.38, 0.07), to within 0.01 eV.", "The gap with spin–orbit coupling is HSE06's, less the 0.01 eV that the coupling takes from the gap in r²SCAN on this structure."], "on_the_method": {"known_error": "In our tests on crystals other than halides to which it gave 4 to 6 eV, HSE06 missed 14 measured band gaps by 0.4 eV on average, nearly always too narrow, and 28 edges of absorption by as much, either way."}}, "run_times": {"this_property": ["HSE06 single point with band energies (19 atoms, 24 k-points, bands at 5 k-points): 1.9 min on 16 vCPUs (AMD EPYC).", "r²SCAN+SOC single point with band energies (19 atoms, 36 k-points, with a search for the band edges): 5.2 min on 16 vCPUs (AMD EPYC).", "Together these used 1.9 vCPU-hours.", "Of these, the runs added for a study of the band edges with spin–orbit coupling used 83 vCPU-minutes."]}}